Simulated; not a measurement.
{"formula": "Mg3HgO4", "space_group": "Pmn2_1", "property": "band gap under pressure", "method": {"name": "r²SCAN, from cells of slightly less and more volume with the shape and atoms relaxed, at 0 K", "program": "dft", "known_error": "In our tests of r²SCAN on nine mostly stiff crystals without moments, the gap's dE/d ln V was on average 1.0 eV from the measured one and its dE/dP 7 meV per GPa, though a soft crystal's error per GPa can be many times that."}, "notes": ["The slopes leave out spin–orbit coupling, which can change them.", "The remaining notes are on the crystal's structure and ground state.", "The gap in r²SCAN is typically 20 to 30% too narrow, by our tests."], "values": {"gap_slope_with_pressure_meV_per_GPa": 17.3, "gap_slope_with_log_volume_eV": -2.02, "least_direct_gap_slope_with_log_volume_eV": -1.65, "hydrostatic_bulk_modulus_GPa": 117}, "structure": {"cell": {"a": 6.709, "b": 5.802, "c": 5.372}, "sites": [["Mg", "2a", 0, 0.1748, 0], ["Mg", "4b", 0.2488, 0.6645, 0.9991], ["Hg", "2a", 0, 0.8349, 0.4976], ["O", "2a", 0, 0.2065, 0.3661], ["O", "2a", 0, 0.8409, 0.9268], ["O", "4b", 0.225, 0.3499, 0.8647]], "relaxed_in": "r²SCAN", "starting_structure": "a calculated one from the Alexandria database"}, "ground_state": {"method": "r²SCAN", "program": "dft", "energy_above_hull_meV_per_atom": 128, "band_gap_eV": 1.66, "band_gap_with_spin_orbit_eV": 1.63, "magnetic_order": "none"}, "notes_on_the_results": {"notes": ["With 2% less and more volume (steps of 0.02 in ln V), and the shape and atoms relaxed, the pressure changes by +2.44 and −2.25 GPa, which is a bulk modulus of 117 GPa. Each 1% of volume changes a by 0.34%, b by 0.34% and c by 0.32%.", "The r²SCAN gap changes by +39 meV when squeezed and by −41 meV when stretched, so dE/d ln V is −2.02 eV and dE/dP is 17.3 meV per GPa.", "The least direct gap changes by +33 meV when squeezed and by −33 meV when stretched, so its dE/d ln V is −1.65 eV and its dE/dP is 14.1 meV per GPa."]}, "run_times": {"this_property": ["r²SCAN relaxation in a fixed cell, 6 runs (16 atoms, 200 k-points): from 15 s (2 steps) to 31 s (4 steps) on 16 vCPUs, summing to 2.1 min.", "r²SCAN single point with band energies, 3 runs (16 atoms, 48 k-points, bands at 43 k-points): 12 to 22 s each on 4 vCPUs (AMD EPYC), summing to 46 s.", "Together these used 37 vCPU-minutes."]}}